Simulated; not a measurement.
{"formula": "Ti3Se5", "space_group": "P-1", "property": "magnetic moments under pressure", "method": {"name": "r²SCAN, from cells of slightly less and more volume with the shape and atoms relaxed, at 0 K", "program": "dft", "known_error": "In our tests of r²SCAN on three strongly magnetic metals, the net moment's fall with pressure was within 12% of the measured one in two of them, but three times too small in YFe₂, and in 29 crystals whose d ln m/d ln V was 1 or more, another meta-GGA found no magnetic order in half, and typically differed by a factor of two in the rest."}, "notes": ["The remaining notes are on the crystal's structure and ground state.", "Without a U, r²SCAN can turn an insulating sulfide or selenide with moments into a metal, as r²SCAN did GaV₄S₈ in our tests, though most such metals had no gap in HSE06 either."], "caution": "The crystal's structure or ground state is in some doubt; see the notes after the results.", "structure": {"cell": {"a": 6.26, "b": 7.045, "c": 8.654, "alpha": 106.42, "beta": 110.83, "gamma": 90.41}, "sites": [["Ti", "1a", 0, 0, 0], ["Ti", "1e", 0.5, 0.5, 0], ["Ti", "2i", 0.0929, 0.7116, 0.2025], ["Ti", "2i", 0.3187, 0.1078, 0.6038], ["Se", "2i", 0.0194, 0.9416, 0.6966], ["Se", "2i", 0.1864, 0.4451, 0.7012], ["Se", "2i", 0.2191, 0.3519, 0.107], ["Se", "2i", 0.3832, 0.852, 0.0951], ["Se", "2i", 0.4107, 0.7501, 0.4985]], "relaxed_in": "r²SCAN", "starting_structure": "a guess, made by putting other elements into another crystal's structure, and relaxing or resizing it with learned potentials"}, "values": {"log_moment_slope_with_log_volume": 7.75, "hydrostatic_bulk_modulus_GPa": 51.5}, "ground_state": {"method": "r²SCAN", "program": "dft", "energy_above_hull_meV_per_atom": 6, "magnetic_order": "ferromagnetic", "kind_of_order_is_decided_in_this_method": false}, "notes_on_the_results": {"notes": ["With 2% less and more volume (steps of 0.02 in ln V), and the shape and atoms relaxed, in the same magnetic order, the pressure changes by +1.11 and −0.95 GPa, which is a bulk modulus of 51.5 GPa. Each 1% of volume changes a by 0.29%, b by 0.39% and c by 0.33%, and the angles too.", "The integral of the spin density's size, which is 0.13 μB per atom, changes by −11.97% when squeezed and by +19.01% when stretched, so d ln m/d ln V is 7.75. The net moment changes by −0.080 and +0.127 μB per formula unit.", "The remaining notes are on the crystal's structure and ground state.", "The magnetic order is undecided, since the lowest states are too close to rank with confidence. DFT often gives a metal weak moments that the real one lacks, so this one's may not be real."]}, "run_times": {"this_property": ["r²SCAN relaxation in a fixed cell, 9 runs (16 atoms, 288 k-points, spin-polarised): from 2.0 min (3 steps) to 3.8 min (4 steps) on 16 vCPUs, summing to 27 min."]}}